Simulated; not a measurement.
{"formula": "K8Au2OSe", "space_group": "Cmmm", "property": "relaxed structure and formation energy", "method": {"name": "r²SCAN", "program": "our DFT code", "known_error": "On alloys and other crystals with few anions or none in our tests, it missed measured formation enthalpies by 0.05 eV per atom and volumes by 1.5% on average. Its competing phases and elements may have used any of our builds. Put on one zero, their energies agreed within 0.13 meV per atom in nine of ten, but about one magnetic run in fifty ended in another state."}, "notes": ["The values with spin–orbit coupling rest on a further run, with no atom moved. All the others leave it out. In our tests on six compounds, our DFT code and VASP differed by 0.01 eV per atom on average in the coupling's effect on the formation energy.", "The hull is built from a list of measured and predicted phases of these elements, in the same method. Most of those were relaxed by a learned potential and then loosely by DFT, which in a few left the potential's cell as it was.", "In our tests the cohesive energies of 22 transition metals missed by 0.4 eV per atom on average, and a compound carries its elements' errors in proportion.", "The states at the Fermi level are averaged over about 0.1 eV.", "A label such as K1 counts that element's sites, in the structure's order.", "The formation energy is relative to bcc K, fcc Au, O₂ molecules and trigonal Se.", "Our list of phases has no other structure of this formula, so none was compared."], "values": {"formation_energy_eV_per_atom": -0.657, "energy_above_hull_meV_per_atom": 80, "cohesive_energy_eV_per_atom": 2.24, "band_gap_eV": 0.0, "states_at_fermi_level_per_eV_per_atom": 0.28, "unenhanced_sommerfeld_coefficient_mJ_per_K2_per_mol_of_atoms": 0.67, "density_g_per_cm3": 2.67, "volume_Å3_per_atom": 41.48, "magnetic_order": "none", "formation_energy_with_spin_orbit_eV_per_atom": -0.643, "band_gap_with_spin_orbit_eV": 0.0, "states_at_fermi_level_with_spin_orbit_per_eV_per_atom": 0.27, "dimensions_of_bonding": 3, "is_polar": false, "nearest_neighbours_Å": {"K–O": 2.55, "Au–Au": 2.9, "K–Se": 3.16}, "neighbours": {"K1": "1 O at 2.55 Å and 2 Au at 3.27 Å", "K2": "1 Se at 3.31 Å and 2 Au at 3.63 Å", "K3": "1 O at 2.63 Å, 1 Se at 3.16 Å and 1 Au at 3.34 Å", "Au": "1 Au at 2.90 Å and 6 K (2 at 3.27, 2 at 3.34 and 2 at 3.63 Å)", "O": "6 K (2 at 2.55 and 4 at 2.63 Å) [OK₆ octahedron]", "Se": "6 K (4 at 3.16 and 2 at 3.31 Å) [SeK₆ octahedron, angles 73 to 107°]"}, "shortest_distances_of_other_pairs_Å": {"K–K": 3.66}, "lowest_mixture_of_other_formulas": [{"formula": "K5Au3", "space_group": "P4/ncc", "share_of_atoms": 0.444, "formation_energy_eV_per_atom": -0.272, "structure_is_from": "Alexandria"}, {"formula": "K2O", "space_group": "Fm-3m", "share_of_atoms": 0.25, "formation_energy_eV_per_atom": -1.167, "structure_is_from": "the Materials Project"}, {"formula": "K2Se", "space_group": "Fm-3m", "share_of_atoms": 0.25, "formation_energy_eV_per_atom": -1.299, "structure_is_from": "the Materials Project"}, {"formula": "K", "share_of_atoms": 0.056}], "energy_above_that_mixture_meV_per_atom": 80}, "structure": {"cell": {"a": 10.413, "b": 10.951, "c": 8.73}, "sites": [["K", "4i", 0, 0.2674, 0], ["K", "4j", 0, 0.1975, 0.5], ["K", "8o", 0.3187, 0, 0.2097], ["Au", "4k", 0, 0, 0.166], ["O", "2b", 0.5, 0, 0], ["Se", "2c", 0.5, 0, 0.5]], "relaxed_in": "r²SCAN", "before_relaxation": {"source": "a calculated one from the Alexandria database", "space_group": "P2/m", "cell": {"a": 7.593, "b": 8.86, "c": 7.66, "beta": 92.8}, "sites": [["K", "2m", 0.2854, 0, 0.7516], ["K", "2n", 0.2108, 0.5, 0.8118], ["K", "4o", 0.3061, 0.2118, 0.3338], ["Au", "2i", 0, 0.1695, 0], ["O", "1g", 0.5, 0, 0.5], ["Se", "1h", 0.5, 0.5, 0.5]]}}, "notes_on_the_results": {"notes": ["DFT reaches this structure both by itself and after a learned potential has taken the relaxation's first steps. No distortion of lower symmetry was looked for, except any that an order of spins or orbitals brings, so the crystal may be unstable against one.", "The crystal's relaxation began in space group P2/m with 12 atoms in the primitive cell, and ended within 0.03 Å of the higher symmetry of space group Cmmm.", "No moments survive from a start with parallel spins."]}, "run_times": {"relaxation_and_ground_state": ["The learned potential PET-MAD, first guess at the structure, which DFT may not use (12 atoms): 9 s on 4 vCPUs (AMD EPYC).", "Our DFT code, r²SCAN single point, 3 runs (12 atoms): from 19 s (72 k-points, light settings) to 38 s (3×3×3 k-mesh, spin-polarised) on 4 vCPUs (Intel Xeon), summing to 88 s.", "Our DFT code, r²SCAN single point (12 atoms, 72 k-points, spin-polarised, light settings): 17 s on 16 vCPUs (Intel Xeon).", "Our DFT code, r²SCAN relaxation, 5 runs (12 atoms): from 9 s (36 k-points, 4 steps) to 39 s (90 k-points, 8 steps) on 16 vCPUs (Intel Xeon), summing to 2.1 min.", "Our DFT code, r²SCAN single point with band energies (12 atoms, 96 k-points, bands at 174 k-points): 33 s on 16 vCPUs (Intel Xeon).", "Our DFT code, r²SCAN single point with density of states (12 atoms, 40 k-points, 320-point k-mesh for the density of states): 16 s on 16 vCPUs (Intel Xeon).", "Our DFT code, r²SCAN+SOC single point with density of states (12 atoms, 40 k-points, 320-point k-mesh for the density of states): 62 s on 16 vCPUs (Intel Xeon).", "Together these used 74 vCPU-minutes."]}}